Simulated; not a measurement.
{"formula": "LaSc5Zn6", "space_group": "Immm", "property": "plasma frequency and Fermi velocity", "method": {"name": "r²SCAN", "program": "The DFT code and BoltzTraP2 26.3.1", "known_error": "In our tests on 28 metals, its plasma frequencies missed the measured ones by 13% in the median and were mostly too high, most of all in the magnets Fe and FeSn, at 1.7 and 2.6 times the measured."}, "notes": ["BoltzTraP2 interpolated the bands from 8410 irreducible k-points. The sums over the Fermi surface are at 300 K, without spin–orbit coupling. The plasma frequency is Drude's, unscreened. All electrons are taken to have one mean free path λ, which isn't calculated. Correlations that make electrons heavier are left out.", "These are the figures of the magnetic order that is given, and can change much with that order."], "caution": "The crystal's structure or ground state is in some doubt; see the notes after the results.", "structure": {"cell": {"a": 4.807, "b": 6.848, "c": 14.421}, "sites": [["La", "2a", 0, 0, 0], ["Sc", "2d", 0.5, 0, 0.5], ["Sc", "4i", 0, 0, 0.3295], ["Sc", "4j", 0.5, 0, 0.1608], ["Zn", "4h", 0, 0.2136, 0.5], ["Zn", "8l", 0, 0.2717, 0.1752]], "relaxed_in": "r²SCAN", "starting_structure": "a calculated one from the Alexandria database"}, "values": {"plasma_frequency_eV": 2.91, "rms_fermi_velocity_1e5_m_per_s": 2.68, "resistivity_times_mean_free_path_1e-16_ohm_m2": 17.5, "lowest_plasma_frequency_eV": 2.67, "highest_plasma_frequency_eV": 3.07, "resistivity_times_mean_free_path_along_best_axis_1e-16_ohm_m2": 15.3, "resistivity_times_mean_free_path_along_worst_axis_1e-16_ohm_m2": 21.0, "spin_polarisation_of_current_percent": -22}, "ground_state": {"method": "r²SCAN", "program": "dft", "energy_above_hull_meV_per_atom": 52, "magnetic_order": "ferromagnetic", "kind_of_order_is_decided_in_this_method": false}, "notes_on_the_results": {"notes": ["The plasma frequency is 3.07 eV along c, 2.98 along a and 2.67 along b, with a root mean square of 2.91.", "The resistivity times λ is 15.3 × 10⁻¹⁶ Ω m² along c, 17.1 along a and 21.0 along b, with a harmonic mean of 17.5.", "The mean plasma frequency is 1.82 eV for the majority spin and 2.28 eV for the minority spin, which add in squares. In these sums the two spins have 0.52 and 0.38 states per eV and atom, with root-mean-square velocities of 2.20 and 3.23 × 10⁵ m/s. With one relaxation time, the current's spin polarisation is 22%, in favour of the minority spin.", "The remaining notes are on the crystal's structure and ground state.", "The magnetic order is undecided, since the lowest states are too close to rank with confidence. DFT often gives a metal weak moments that the real one lacks, so this one's may not be real."]}, "run_times": {"this_property": ["r²SCAN single point with band energies, 21 runs (12 atoms, 432 k-points, spin-polarised): from 33 s (bands at 65 k-points) to 95 s (bands at 934 k-points) on 16 vCPUs (AMD EPYC), summing to 25 min.", "BoltzTraP2, band interpolation and Boltzmann transport, 5 runs (12 atoms): from 4 s (16 bands, 65 irreducible k-points) to 66 s (16 bands, 2,800 irreducible k-points) on 4 vCPUs (AMD EPYC), summing to 94 s.", "BoltzTraP2, band interpolation and Boltzmann transport (12 atoms, 17 bands, 8,410 irreducible k-points): 6.3 min on 32 vCPUs (AMD EPYC).", "Together these used 10 vCPU-hours."]}}